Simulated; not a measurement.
{"formula": "LuHCl", "space_group": "R-3m", "property": "one free layer's structure and bands, and the energy to peel it off the crystal", "method": {"name": "r²SCAN+rVV10", "program": "dft", "known_error": "In our tests its exfoliation energies lay within the wide scatter of measurements for three crystals and 35% under the one measurement for a fourth, and of gapless layers only graphene has been compared, whose work function it put 0.3 eV too low."}, "notes": ["The layer's values leave out spin–orbit coupling.", "The shortest contact between the crystal's layers is Cl–Cl.", "The layer was relaxed with about 14 Å of vacuum between its images, keeping its symmetry, and wasn't tested for distortions or unstable vibrations. Its cell is converged to about 0.3% by its stress, with any steps made between relaxations in fixed cells.", "The space group and the ground state are the bulk crystal's, as are the sizes of the errors in the later notes, though their warnings about the method hold for the layer too."], "caution": "Some of these results are doubtful; see the notes after them.", "structure": {"free_layer": {"layer_group_in_its_standard_setting": "p-3m1", "cell": {"a": 3.61, "b": 3.61, "gamma": 120.0}, "columns": ["element", "x", "y", "height_Å"], "atoms": [["Lu", 0.6667, 0.3333, -1.301], ["Lu", 0.3333, 0.6667, 1.301], ["H", 0.3333, 0.6667, -0.811], ["H", 0.6667, 0.3333, 0.811], ["Cl", 0.0, 0.0, -2.98], ["Cl", 0.0, 0.0, 2.98]], "relaxed_in": "r²SCAN+rVV10"}, "bulk_crystal": {"cell": {"a": 3.61, "c": 26.827}, "sites": [["Lu", "6c", 0, 0, 0.1182], ["H", "6c", 0, 0, 0.1969], ["Cl", "6c", 0, 0, 0.3891]], "relaxed_in": "r²SCAN+rVV10", "starting_structure": "a calculated one from the Materials Project"}}, "values": {"exfoliation_energy_meV_per_Å2": 15.2, "exfoliation_energy_meV_per_atom": 29, "layer_band_gap_eV": 0.0, "layer_states_at_fermi_level_per_eV_per_atom": 0.15, "layer_band_overlap_eV": 0.57, "layer_work_function_eV": 3.08, "layer_magnetic_order": "none", "layer_thickness_between_outermost_nuclei_Å": 5.96, "layer_strain_when_freed_percent": 0.0, "layer_spacing_in_the_crystal_Å": 8.94, "shortest_contact_between_layers_Å": 3.65}, "ground_state": {"method": "r²SCAN+rVV10", "program": "dft", "energy_above_hull_meV_per_atom": 0, "magnetic_order": "none"}, "notes_on_the_results": {"notes": ["The layer's bands overlap only slightly, and the method makes gaps too narrow, so the real layer may have one."]}, "run_times": {"this_property": ["r²SCAN+rVV10 single point, 4 runs (6 atoms, 1,800 k-points): 10 to 16 s each on 16 vCPUs (AMD EPYC), summing to 49 s.", "r²SCAN+rVV10 single point, 4 runs (6 atoms, 225 k-points, cell with vacuum): from 7 s to 17 s (spin-polarised) on 4 vCPUs (AMD EPYC), summing to 51 s.", "r²SCAN+rVV10 relaxation in a fixed cell, 3 runs (6 atoms): from 5 s (225 k-points, cell with vacuum, 3 steps) to 21 s (1,800 k-points, 3 steps) on 16 vCPUs (AMD EPYC), summing to 32 s.", "r²SCAN+rVV10 single point with band energies, 2 runs (6 atoms, 225 k-points, cell with vacuum): 9 s (bands at 348 k-points) and 10 s (bands at 115 k-points) on 16 vCPUs (AMD EPYC).", "r²SCAN+rVV10 single point with band energies (6 atoms, 225 k-points, bands at 16 k-points, cell with vacuum): 10 s on 4 vCPUs (AMD EPYC).", "Together these used 31 vCPU-minutes."]}}